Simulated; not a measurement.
{"formula": "Pd3In2Sb2", "space_group": "P2_1/c", "property": "Mössbauer parameters", "of": {"nucleus": "121Sb"}, "method": {"name": "r²SCAN", "program": "dft", "known_error": "In our tests its isomer shifts missed 16 measured ones by 0.5 mm/s on average, and its quadrupole couplings missed 83 measured ones of various elements, three of them Sb's, by 10% in the median."}, "notes": ["The parameters are for atoms at rest. Velocities are for the γ ray of 37.13 keV. The coupling is eQVzz, for the ground level's tabulated quadrupole moment Q of −543 mb (Stone, IAEA, INDC(NDS)-0833, 2021).", "The isomer shift is against InSb, from the density at the nucleus by a straight line that is fitted to the measured shifts of 16 sites. In our tests that line put InSb itself at +0.47 mm/s, and not at zero. How well it ranks similar crystals hasn't been tested.", "Spin–orbit coupling is left out, which can move the gradients at and beside In and Sb. In our tests it moved some heavy elements' by next to nothing, and Bi's in Bi₂Se₃ by over half."], "caution": "The crystal's structure or ground state is in some doubt; see the notes after the results.", "values": {"sites": {"Sb": {"isomer_shift_mm_per_s": -0.65, "quadrupole_coupling_mm_per_s": -9.08, "Vzz_1e21_V_per_m2": 20.7, "asymmetry": 0.12, "Vzz_axis": "at 82° to its shortest bond (to Pd)"}}}, "structure": {"cell": {"a": 6.852, "b": 7.146, "c": 6.83, "beta": 113.23}, "sites": [["Pd", "2a", 0, 0, 0], ["Pd", "4e", 0.2729, 0.0003, 0.7759], ["In", "4e", 0.1385, 0.6647, 0.8874], ["Sb", "4e", 0.3704, 0.169, 0.1628]], "relaxed_in": "r²SCAN", "starting_structure": "a calculated one from the Alexandria database"}, "ground_state": {"method": "r²SCAN", "program": "dft", "energy_above_hull_meV_per_atom": 78, "magnetic_order": "none"}, "notes_on_the_results": {"notes": ["By Löwdin's projections, Sb's valence shell holds 1.66 s and 3.24 p electrons, of which the p orbital along the axis of Vzz holds 0.98 electrons, and the two across it 1.13 each on average. These counts move charge from anions to cations, so they compare only between sites with like neighbours, and to about 0.03 electron. In our tests an imbalance of under 0.2 electron followed the gradient poorly. In a few test crystals an s electron was worth about −19 mm/s of shift, and a p electron +1.", "The remaining notes are on the crystal's structure and ground state.", "The crystal's relaxation moved far from the starting structure."]}, "run_times": {"this_property": ["r²SCAN single point with electric field gradients, 2 runs (14 atoms): 9 s (300 k-points) and 31 s (576 k-points) on 16 vCPUs.", "r²SCAN single point (14 atoms, 300 k-points): 13 s on 16 vCPUs (AMD EPYC).", "Together these used 14 vCPU-minutes."]}}